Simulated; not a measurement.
{"formula": "Li5ReO6", "space_group": "C2/m", "property": "band gap under pressure", "method": {"name": "r²SCAN, from cells of slightly less and more volume with the shape and atoms relaxed, at 0 K", "program": "dft", "known_error": "In our tests of r²SCAN on nine mostly stiff crystals without moments, the gap's dE/d ln V was on average 1.0 eV from the measured one and its dE/dP 7 meV per GPa, though a soft crystal's error per GPa can be many times that."}, "notes": ["The slopes leave out spin–orbit coupling, which can change them.", "The remaining notes are on the crystal's structure and ground state.", "The gap in r²SCAN is typically 20 to 30% too narrow, by our tests."], "caution": "Some of these results are doubtful; see the notes after them.", "values": {"gap_slope_with_pressure_meV_per_GPa": 4.4, "gap_slope_with_log_volume_eV": -0.41, "least_direct_gap_slope_with_log_volume_eV": -0.52, "hydrostatic_bulk_modulus_GPa": 93.3}, "structure": {"cell": {"a": 5.029, "b": 8.676, "c": 4.997, "beta": 110.03}, "sites": [["Li", "2a", 0, 0, 0], ["Li", "4g", 0, 0.3233, 0], ["Li", "4h", 0, 0.1663, 0.5], ["Re", "2d", 0, 0.5, 0.5], ["O", "4i", 0.2717, 0, 0.7266], ["O", "8j", 0.2304, 0.3468, 0.734]], "relaxed_in": "r²SCAN", "starting_structure": "a measured one from the Crystallography Open Database"}, "ground_state": {"method": "r²SCAN", "program": "dft", "energy_above_hull_meV_per_atom": 0, "band_gap_eV": 2.64, "band_gap_with_spin_orbit_eV": 2.56, "magnetic_order": "none"}, "notes_on_the_results": {"notes": ["With 2% less and more volume (steps of 0.02 in ln V), and the shape and atoms relaxed, the pressure changes by +1.96 and −1.77 GPa, which is a bulk modulus of 93.3 GPa. Each 1% of volume changes a by 0.37%, b by 0.31% and c by 0.37%, and the angles too.", "The r²SCAN gap changes by +8 meV when squeezed and by −8 meV when stretched, so dE/d ln V is −0.41 eV and dE/dP is 4.4 meV per GPa.", "The least direct gap changes by +10 meV when squeezed and by −11 meV when stretched, so its dE/d ln V is −0.52 eV and its dE/dP is 5.6 meV per GPa.", "A slope of under 1 eV in the volume is within the method's error, so even its sign is unsure."]}, "run_times": {"this_property": ["r²SCAN relaxation in a fixed cell, 9 runs (12 atoms, 448 k-points): from 7 s (1 step) to 19 s (5 steps) on 16 vCPUs (AMD EPYC), summing to 1.8 min.", "r²SCAN single point with band energies, 3 runs (12 atoms, 100 k-points): from 11 s (bands at 64 k-points) to 15 s (bands at 83 k-points) on 4 vCPUs (AMD EPYC), summing to 37 s.", "Together these used 31 vCPU-minutes."]}}